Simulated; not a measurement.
{"formula": "Ti4InPN2", "space_group": "P-6m2", "property": "orbital make-up of the electronic states", "method": {"name": "r²SCAN, with Löwdin's projections of the states", "program": "our DFT code", "known_error": "In our tests on 61 crystals, our DFT code and VASP agreed within 0.05 eV on a centre and 1 point on a share nine times in ten, but another choice of orbitals often changes a share by 10 to 60% of itself, and typically moves a centre by 0.1 eV, or by 0.3 for an early metal's d and 0.7 for a metal's p."}, "notes": ["Our DFT code projects the states on free atoms' orbitals, made orthogonal by Löwdin's method, and our own script averages over energy, so counts and shares are approximate.", "A shell's centre is the mean energy of the middle 80% of its filled states, over all its element's atoms, and its marks are the means around their 10% and 90% points. Its count includes its share of the bonds, so a formally empty shell has one too.", "What a shell has below the lowest energy that is counted, as in the 2s bands of N, O and F, is left out, so its count can be short.", "Energies are from the Fermi level, and states are counted down to −12 eV, or −17 for In 5s. A shell may have gaps between its marks, so its centre is a mean and needn't be a level. Weight in a distant band can pull a mark far out, and the centre too.", "Densities of states are of both spins, and are converged to about 5%, except beside narrow peaks and in dips. Those at the Fermi level are averaged over about 0.1 eV, so beside a steep edge they take in its tail.", "The rest of the states lies in shells that aren't named, such as most elements' outer s, or in no orbital, as between the atoms. Most metals' empty p shells aren't projected on, so their neighbours' counts and shares take in part of that weight.", "These states are calculated without spin–orbit coupling, which would split In 5p."], "structure": {"cell": {"a": 3.113, "c": 12.626}, "sites": [["Ti", "2g", 0, 0, 0.3655], ["Ti", "2h", "1/3", "2/3", 0.1886], ["In", "1a", 0, 0, 0], ["P", "1d", "1/3", "2/3", 0.5], ["N", "2i", "2/3", "1/3", 0.2728]], "relaxed_in": "r²SCAN", "starting_structure": "a calculated one from the Open Quantum Materials Database"}, "values": {"filled_shells": {"Ti 3d": {"electrons_per_atom": 2.7, "centre_eV": -2.83, "lower_mark_eV": -6.2, "upper_mark_eV": -0.5}, "In 5s": {"electrons_per_atom": 1.1, "centre_eV": -5.97, "lower_mark_eV": -9.2, "upper_mark_eV": -2.4}, "In 5p": {"electrons_per_atom": 2.3, "centre_eV": -3.26, "lower_mark_eV": -7.4, "upper_mark_eV": -1.4}, "P 3p": {"electrons_per_atom": 3.7, "centre_eV": -3.9, "lower_mark_eV": -6.3, "upper_mark_eV": -1.3}, "N 2p": {"electrons_per_atom": 4.1, "centre_eV": -5.58, "lower_mark_eV": -6.7, "upper_mark_eV": -4.6}}, "states_at_the_fermi_level_per_eV_per_atom": 0.41, "mean_states_per_eV_per_atom_in_ranges_from_the_fermi_level": {"−1.5 to 0 eV": 0.43, "−0.3 to 0 eV": 0.29, "0 to 0.3 eV": 0.53, "0 to 1.5 eV": 0.66}, "shares_at_the_fermi_level_percent": {"Ti 3d": 88, "In 5p": 4, "P 3p": 2, "N 2p": 2, "the rest": 4}, "states_at_the_fermi_level_per_eV_per_atom_of_its_element": {"Ti 3d": 0.71, "In 5s": 0.007, "In 5p": 0.13, "P 3p": 0.079, "N 2p": 0.031}}, "ground_state": {"method": "r²SCAN", "program": "our DFT code", "energy_above_hull_meV_per_atom": 60, "magnetic_order": "none"}, "notes_on_the_results": {"notes": ["Within 1.5 eV of the Fermi level the density of states, per eV and atom and averaged over about 0.1 eV, is highest (1.06) at the upper end of that range. Within 1.5 eV of the Fermi level it is lowest (0.25) at −0.25 eV."]}, "run_times": {"this_property": ["Our DFT code, r²SCAN single point with density of states (8 atoms, 507 k-points, 3,456-point k-mesh for the density of states): 51 s on 4 vCPUs (Intel Xeon)."]}}